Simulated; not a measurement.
{"formula": "AgGaGeSe4", "space_group": "I-4", "property": "surface energy and band edges", "of": {"face": "(0 0 1)", "terminations": ["Ge, with 2 Se at 1.14 Å beneath it as cut", "2 Se, with AgGa at 1.42 Å beneath it as cut"]}, "method": {"name": "r²SCAN+rVV10 on a slab, with HSE06 for the band edges that are marked so", "program": "dft", "known_error": "In our tests on ten faces, ionisation energies were on average 0.4 eV off in HSE06 and 0.8 in r²SCAN, and up to 1.1 and 1.7 too low (MgO), and seven faces' affinities 0.3 and 0.4 eV off on average, and up to 0.9 and 1.2; the surface energy is untested."}, "notes": ["The band edges are the crystal's own, and leave out the face's states in the gap, which either side may hold.", "The cut breaks 5.8 Ge–Se (2.38 Å) bonds per nm², for the two new faces together.", "The slab's two sides differ, so its energy and stress are their means, and any pair of numbers is in the order of the terminations.", "The slab is bare and stoichiometric. A learned potential (PET-OMat) chose its cut and starting positions, from which r²SCAN+rVV10 relaxed it, with its middle held. A reconstruction may have been missed.", "The remaining notes are on the crystal's structure and ground state.", "r²SCAN+rVV10 puts Cu's and Ag's filled d levels too high, so such a compound's gap is typically 0.6 to 1.1 eV too narrow, and can close."], "caution": "Some of these results are doubtful; see the notes after them.", "values": {"mean_surface_energy_J_per_m2": 0.64, "ionisation_energy_eV": [5.71, 5.99], "electron_affinity_eV": [4.06, 4.35], "ionisation_energy_hse06_eV": [6.01, 6.37], "electron_affinity_hse06_eV": [3.72, 4.08], "filled_surface_states_above_valence_top_eV": 0.11, "empty_surface_states_below_conduction_bottom_eV": 0.29, "mean_tensile_surface_stress_averaged_over_directions_N_per_m": 1.0, "outer_atoms_move_out_from_slab_middle_A": [{"Ge": -0.47}, {"Se": 0.03}]}, "structure": {"cell": {"a": 5.887, "c": 10.25}, "sites": [["Ag", "2a", 0, 0, 0], ["Ga", "2b", 0, 0, 0.5], ["Ge", "2c", 0, 0.5, 0.25], ["Se", "8g", 0.2343, 0.2349, 0.3615]], "relaxed_in": "r²SCAN+rVV10", "starting_structure": "a calculated one from the Alexandria database", "slab": {"atoms": 28, "thickness_A": 20.5, "surface_cell": {"a": 5.89, "b": 5.89, "gamma": 90.0}}}, "ground_state": {"method": "r²SCAN+rVV10", "program": "dft", "energy_above_hull_meV_per_atom": 8, "magnetic_order": "none"}, "notes_on_the_results": {"notes": ["Relaxing forms new Se–Se bonds of 2.44 Å.", "It moves Ge atoms by up to 1.3 Å, so the values are of a face that has rearranged, and may no longer end as it was cut.", "Another cut of this face gives 0.62 J/m², as the mean of its two sides.", "The remaining notes are on the crystal's structure and ground state.", "The crystal lies 8 meV per atom above another structure of this formula, one from our own calculations in space group I-4 too but with its atoms arranged differently."]}, "run_times": {"this_property": ["The learned potential PET-OMat, first guess at the structure, which DFT may not use (7 atoms): 8 s on 4 vCPUs (AMD EPYC).", "The learned potential PET-OMat, screening and relaxations of candidate slabs, 4 runs (at most 128 atoms): from 49 s (1 face) to 4.3 min (13 faces) on 16 vCPUs, summing to 7.6 min.", "r²SCAN+rVV10 relaxation in a fixed cell, 10 runs (cell with vacuum): from 19 s (21 atoms, 9 k-points, 6 steps) to 4.6 min (84 atoms, 8 k-points, 8 steps) on 16 vCPUs, summing to 12 min.", "r²SCAN+rVV10 single point, 32 runs: from 11 s (14 atoms, 48 k-points) to 8.0 min (84 atoms, 45 k-points, cell with vacuum) on 16 vCPUs (AMD EPYC), summing to 37 min.", "r²SCAN+rVV10 single point, 7 runs: from 12 s (7 atoms, 96 k-points) to 35 s (28 atoms, 6 k-points, cell with vacuum) on 4 vCPUs (AMD EPYC), summing to 2.2 min.", "r²SCAN+rVV10 single point with band energies, 5 runs (cell with vacuum): from 47 s (28 atoms, 16 k-points, bands at 38 k-points) to 4.3 min (84 atoms, 15 k-points, bands at 17 k-points) on 16 vCPUs (AMD EPYC), summing to 9.8 min.", "r²SCAN+rVV10 single point with band energies (7 atoms, 4×4×4 k-mesh, bands at 1 k-point): 7 s on 4 vCPUs (AMD EPYC).", "HSE06 single point with band energies (7 atoms, 4×4×4 k-mesh, bands at 2 k-points): 32 s on 16 vCPUs (AMD EPYC).", "HSE06 single point, 5 runs (cell with vacuum): from 42 s (28 atoms, 4 k-points) to 11 min (56 atoms, 6 k-points) on 16 vCPUs (AMD EPYC), summing to 18 min.", "Together these used 23 vCPU-hours.", "These runs were for 7 cuts of its faces together."]}}